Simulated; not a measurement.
{"formula": "K3H2Cl", "space_group": "P-3m1", "property": "relaxed structure and formation energy", "method": {"name": "r²SCAN+rVV10", "program": "dft"}, "notes": ["A learned potential took the relaxation's first steps, and DFT finished it. No distortion of lower symmetry was looked for, except any that an order of spins or orbitals brings, so the crystal may be unstable against one.", "The hull is built from a list of measured and predicted phases of these elements, in the same method. Most of those were relaxed by a learned potential and then loosely by DFT, which in a few left the potential's cell as it was.", "The formation energy leaves out zero-point energy, which matters with so much hydrogen.", "A label such as K1 counts that element's sites, in the structure's order.", "The formation energy is relative to bcc K, H₂ molecules and Cl₂ molecules.", "Our list of phases has no other structure of this formula, so none was compared.", "The gap in r²SCAN+rVV10 is typically 20 to 30% too narrow, by our tests."], "structure": {"cell": {"a": 4.135, "c": 10.177}, "sites": [["K", "1a", 0, 0, 0], ["K", "2d", "1/3", "2/3", 0.3109], ["H", "2d", "1/3", "2/3", 0.8445], ["Cl", "1b", 0, 0, 0.5]], "relaxed_in": "r²SCAN+rVV10", "before_relaxation": {"source": "a calculated one from the Open Quantum Materials Database", "space_group": "P-3m1", "cell": {"a": 4.147, "c": 10.223}, "sites": [["K", "1a", 0, 0, 0], ["K", "2d", "1/3", "2/3", 0.3086], ["H", "2d", "1/3", "2/3", 0.8467], ["Cl", "1b", 0, 0, 0.5]]}}, "values": {"formation_energy_eV_per_atom": -0.956, "energy_above_hull_meV_per_atom": 13, "cohesive_energy_eV_per_atom": 2.41, "band_gap_eV": 4.17, "gap_is_direct": false, "least_direct_gap_eV": 4.26, "density_g_per_cm3": 1.71, "volume_Å3_per_atom": 25.12, "magnetic_order": "none", "dimensions_of_bonding": 3, "is_polar": false, "nearest_neighbours_Å": {"K–H": 2.86, "K–Cl": 3.07}, "neighbours": {"K1": "6 H at 2.86 Å [KH₆ octahedron]", "K2": "3 H at 2.86 Å and 3 Cl at 3.07 Å [KH₃Cl₃ octahedron, uneven bonds, angles 85 to 92°]", "H": "6 K at 2.86 Å", "Cl": "6 K at 3.07 Å"}, "shortest_distances_of_other_pairs_Å": {"K–K": 3.96}, "lowest_mixture_of_other_formulas": [{"formula": "KH", "space_group": "Fm-3m", "share_of_atoms": 0.667, "formation_energy_eV_per_atom": -0.309, "structure_is_from": "the Materials Project"}, {"formula": "KCl", "space_group": "Fm-3m", "share_of_atoms": 0.333, "formation_energy_eV_per_atom": -2.288, "structure_is_from": "the Materials Project"}], "energy_above_that_mixture_meV_per_atom": 13}, "notes_on_the_results": {"notes": ["The relaxed crystal is itself among the listed phases, one from OQMD.", "No moments survive from a start with parallel spins.", "The band gap is indirect, from M to Γ. The least direct gap lies at M."], "on_the_method": {"known_error": "On compounds with a large volume per atom in our tests, it missed measured formation enthalpies by 0.06 eV per atom and volumes by 1.7% on average. Its competing phases and elements may have used any of our builds. Put on one zero, their energies agreed within 0.13 meV per atom in nine of ten, but about one magnetic run in fifty ended in another state."}}, "run_times": {"relaxation_and_ground_state": ["The learned potential PET-MAD, first guess at the structure, which DFT may not use (6 atoms): 9 s on 4 vCPUs (AMD EPYC).", "r²SCAN+rVV10 single point (6 atoms, 72 k-points, spin-polarised): 10 s on 4 vCPUs (Intel Xeon).", "r²SCAN+rVV10 relaxation, 2 runs (6 atoms): 10 s (243 k-points, 2 steps) and 14 s (72 k-points, 6 steps) on 4 vCPUs (Intel Xeon).", "r²SCAN+rVV10 single point with band energies, 2 runs (6 atoms, 72 k-points): 9 s (bands at 26 k-points) and 12 s (bands at 58 k-points) on 4 vCPUs (Intel Xeon).", "Together these used 4.3 vCPU-minutes."]}}